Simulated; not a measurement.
{"fragment": "H", "formula": "H", "covered_by": "Si*, 19 in the cell, or 16.2 a nm²", "face": "CoSi(100)", "about": "Part of a network of reactions for the thermal atomic layer deposition of CoSi on itself. The slab was cut from the crystal at rev-vdW-DF2's lattice (a = 4.419 Å), and is 7.5 Å thick, with its lowest 50% of atoms held and Co and Si outermost. In rev-vdW-DF2 it had the lowest surface energy, by only 1 to 3%, of 29 endings of 6 low-index faces that aren't polar, each in its smallest cell, at chemical potentials midway between those of the film's equilibria with its two neighbouring solids. In rev-vdW-DF2's tests of this slab with Cl, CO and an adatom, a finer k-mesh than the energies' moved an energy of adsorption by up to 0.008 eV (0.5%), a wider cell (where the site was the same) by 0.005 eV (0.3%), and more held layers by 0.01 eV (0.7%), where the percentages are of those energies' mean size. The clean slab has no moment in rev-vdW-DF2, but r²SCAN+rVV10 has a magnetic state that is 20 meV an atom lower, which isn't used.", "method": "Plane-wave PAW DFT in our DFT code. rev-vdW-DF2 made the structures and vibrations, from starts that learned potentials proposed, and r²SCAN+rVV10, optB88-vdW and RPBE are single points on those structures. optB88-vdW is close kin to rev-vdW-DF2, so their agreement shows little. RPBE has no dispersion, so it binds large fragments too weakly, to the slab and to each other. A star marks what is adsorbed. Energies are electronic, with no zero-point energy unless they say so. PET-MAD ran with D3 dispersion. The slab is Co48Si48, with its lowest 48 atoms held, in a cell of 1.17 nm² by 25 Å, with a dipole correction. Its k-mesh is 2×2 shifted for structures and 3×3 for energies, which are extrapolated from a Gaussian smearing of 0.2 eV. Each energy had a search for lower electronic states. rev-vdW-DF2's also tested for a magnet, and the other methods have spin only where it found one. In a bond or a structure the slab's atoms are marked (s) and the layer's (l), and z is from the slab's highest atom under the layer alone. Atoms count as bonded within 1.22 times the sum of their covalent radii plus 0.1 Å, and hollows of different stacking aren't told apart. Wavenumbers are with the slab held still, so by the reduced mass the stretch of a bond to one of its atoms is too low, by up to about half where that atom is much the lighter. The layer is held still too, so the stretch of a heavy atom's bond to one of its light atoms can be several times too low. The layer serves as the surface. Its atoms stay near their places in the lowest arrangement found in which all touch the slab, and none of the slab's moves by over about 1.8 Å. Each energy is taken against that layer alone. Whatever the equation names is added to the whole layer. Whether such a layer would form, or last at a process's temperature, isn't tested here.", "the_layer_alone_in_rev-vdW-DF2": {"copies_by_their_bonds": {"Si to 1 Co and 1 Si": 6, "Si to 2 Co and 2 Si": 3, "Si to 1 Co": 3, "Si to 1 Si": 3, "Si to 2 Co and 3 Si": 2, "Si to 1 Co and 2 Si": 1, "Si to 2 Co and 1 Si": 1}, "contacts_of_bonding_length_between_copies": {"Si–Si": 30}}, "known_errors": ["Against 9 binding energies of H, O and small molecules on Ru, Rh and Ir, derived from measurements, the mean absolute error was 0.33 eV (29% of the mean size) in rev-vdW-DF2, 0.49 (43%) in r²SCAN+rVV10, 0.33 (29%) in optB88-vdW and 0.29 (25%) in RPBE. In rev-vdW-DF2, all of them were too strong. RPBE's error is mostly that of NH₃ and two alkanes, which it binds too weakly or not at all. In rev-vdW-DF2, 7 differences between them of over 0.2 eV (0.61 on average) were 25% off, and 100% had the right sign. So rev-vdW-DF2 missed our pass mark (0.2 eV and 25%, with differences under 50% off and 85% right in sign). Trends between faces are barely tested. No measured case had a halogen, a precursor or a large ligand, or was on Mo or a compound.", "That check is of clean faces. Among spectators only two values were checked, water's binding among O on Ru and CO's barrier to burning among O on Rh (with 0.44 of a layer, against the measured 0.5), and the mean absolute error was 0.18 eV (20% of the mean size) in rev-vdW-DF2, 0.33 (37%) in r²SCAN+rVV10, 0.18 (21%) in optB88-vdW and 0.27 (30%) in RPBE. These are too few for a pass.", "A lower arrangement may exist. A fragment that is no step's reactant has seldom had such a start.", "Of 161 random states and tops on covered faces, a search twice as long from another seed found one lower by over 0.1 eV for 29 (18%), by 1.12 eV at most, and only a higher one for 25. It found one for 1 of the 2 that had none.", "In 14 random cases with no spin in the narrower cells, VASP's r²SCAN+rVV10 gave the saddles' heights over their two ends within 0.008 eV of this program's on average (1.0% of their mean size), and 0.04 eV at worst."], "search": "The learned potential PET-MAD relaxed 32 starts. Another learned potential relaxed the lowest again, with more starts. DFT relaxed 2 of the proposed structures.", "reaction": "0.5 H2(g) → H*", "its_energy_eV": {"covered": {"r²SCAN+rVV10": -1.12, "optB88-vdW": -1.05, "RPBE": -0.77, "signs": "agree"}, "clean": {"rev-vdW-DF2": -0.22, "r²SCAN+rVV10": -0.29, "optB88-vdW": -0.19, "RPBE": -0.12}}, "rise_from_the_clean_face_eV": {"rev-vdW-DF2": -0.66, "r²SCAN+rVV10": -0.84, "optB88-vdW": -0.86, "RPBE": -0.65, "range": "0.21 eV, 28% of their mean size (0.20 eV without RPBE)", "signs": "agree"}, "in_rev-vdW-DF2": {"bonded": "H to 1 Si", "bonded_on_the_clean_face": "H to 1 Co and 1 Si", "bonds_to_the_slab_Å": {"H1–Si(l)": [1.5]}, "bader_charge_e": -0.62, "work_function_eV": {"the_layer_alone": 4.51, "with_it": 4.47}, "wavenumbers_cm-1": "495 552 2074", "structure_Å": "H1 0.00 0.00 4.37; Si(l) -0.32 -0.35 2.95"}, "doubts": ["Some of these results are doubtful; see the notes after them."], "notes_on_the_results": {"doubts": ["H* moves distant atoms of the slab or the layer by up to 0.6 Å, so its energy may include a change of the face itself.", "The layer itself may not last. In rev-vdW-DF2 a structure of it in which a copy rose out of contact with the slab lay 0.44 eV lower, and was set aside."]}, "run_times": ["a search for a fragment's layers with the learned potential PET-MAD (120 atoms): 4,148 s on 16 vCPUs (AMD EPYC).", "anneals by molecular dynamics, and relaxations with a learned potential, and not DFT (115 atoms): 154 s on one shared H100.", "relaxations with a learned potential, and not DFT, 2 runs (115 to 116 atoms): 2 to 9 s each on one shared H100.", "rev-vdW-DF2 relaxation of a slab in our DFT code, 7 runs (115 to 116 atoms): 104 to 216 s each on 16 vCPUs (AMD EPYC).", "rev-vdW-DF2 single point on a slab in our DFT code, with a search for lower electronic states, 4 runs (115 to 116 atoms): 46 to 1,236 s each on 16 vCPUs (AMD EPYC, Intel Xeon).", "a search for a fragment's poses with the learned potential PET-MAD (116 atoms): 232 s on 16 vCPUs (Intel Xeon).", "r²SCAN+rVV10 single point on a slab in our DFT code, with a search for lower electronic states, 2 runs (115 to 116 atoms): 137 to 162 s each on 16 vCPUs (AMD EPYC).", "optB88-vdW single point on a slab in our DFT code, with a search for lower electronic states, 2 runs (115 to 116 atoms): 42 to 53 s each on 16 vCPUs (AMD EPYC).", "RPBE single point on a slab in our DFT code, with a search for lower electronic states, 2 runs (115 to 116 atoms): 49 to 62 s each on 16 vCPUs (AMD EPYC, Intel Xeon).", "rev-vdW-DF2 force constants of an adsorbate by finite differences in our DFT code (116 atoms): 427 s on 16 vCPUs (Intel Xeon)."]}